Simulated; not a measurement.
{"formula": "ZnGa2O4", "space_group": "Fd-3m", "property": "the elastic constants, and the bulk, shear and Young's moduli", "method": {"name": "small strains, starting from the crystal as relaxed in SCAN", "program": "VASP 6.6.1", "run_in": "SCAN", "as_run": ["VASP strained the relaxed crystal, in SCAN."], "in_general": "The cell is strained slightly along each independent direction, its atoms are relaxed, and the elastic constants are read from the stresses, in the ground state's own method and magnetic order. The moduli are Hill's means for a dense polycrystal at 0 K. They say how a perfect crystal gives at first, and nothing of when it yields or breaks. Our DFT code, VASP or ABINIT gives the forces and stresses, and our own scripts fit the constants to them. Outside our DFT code they also relax the atoms, and they correct VASP's stress for its cutoff."}, "notes": ["VASP strained the relaxed crystal, in SCAN."], "values": {"bulk_modulus_in_GPa": 202, "shear_modulus_in_GPa": 88, "Young's_modulus_in_GPa": 231}, "structure": {"origin_choice": 2, "cell": {"a": 8.325}, "sites": [["Zn", "8a", 0.125, 0.125, 0.125], ["Ga", "16d", 0.5, 0.5, 0.5], ["O", "32e", 0.2615, 0.2615, 0.2615]], "relaxed_in": "SCAN", "starting_structure": "a calculated one from the Materials Project"}, "notes_on_the_results": {"notes": ["Elastic constants in GPa (atoms relaxed under strains of about 1%): C₁₁ = 273, C₁₂ = 167, C₄₄ = 124.", "A polycrystal, by Hill's mean: bulk modulus 202 GPa, shear modulus 88.3 GPa, Young's modulus 231 GPa, Poisson's ratio 0.31."]}, "run_times": {"this_calculation": ["The learned potential PET-OMat, finite-difference Hessian to precondition DFT's relaxation, 2 runs (14 atoms): 10 s each on 4 vCPUs (AMD EPYC).", "VASP, SCAN relaxation in a fixed cell for the elastic constants, 2 runs (14 atoms, 5×5×5 k-mesh): 57 min (4 steps) and 65 min (7 steps) on 16 vCPUs (Intel Xeon).", "Together these used 32 vCPU-hours."]}}